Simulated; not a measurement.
{"step": "P2* → 2 P*", "face": "MnP-type RhSi(011)", "about": "Part of a survey of atoms and small clusters of C, B, Si and P, some with N or O, which a precursor or co-reactant might leave in the thermal atomic layer deposition of RhSi on itself. The slab was cut from the crystal at rev-vdW-DF2's lattice (a = 5.570, b = 3.107, c = 6.393 Å), and is 7.0 Å thick, with its lowest 50% of atoms held and Si outermost. In rev-vdW-DF2 it had the lowest surface energy of 38 endings of 9 low-index faces that aren't polar, each in its smallest cell, at chemical potentials midway between those of the film's equilibria with its two neighbouring solids. In rev-vdW-DF2's tests of this slab with Cl, CO and an adatom, a finer k-mesh than the energies' moved an energy of adsorption by up to 0.02 eV (1.2%), and more held layers by 0.05 eV (3.8%), where the percentages are of those energies' mean size. The film is taken to be this form of the crystal, though it may grow in another, or be amorphous.", "method": "Plane-wave PAW DFT in our DFT code. rev-vdW-DF2 made the structures and vibrations, from starts that learned potentials proposed, and r²SCAN+rVV10, optB88-vdW and RPBE are single points on those structures. optB88-vdW is close kin to rev-vdW-DF2, so their agreement shows little, and RPBE has no dispersion, so it binds large fragments too weakly. A star marks what is adsorbed. Each fragment is alone in its cell on a clean face, where a film that grows is crowded and rough. Energies are electronic, with no zero-point energy unless they say so. The slab is Rh48Si48, with its lowest 48 atoms held, in a cell of 1.58 nm² by 22.5 Å, with a dipole correction. Its k-mesh is 2×2 shifted for structures and 2×2 shifted for energies, which are extrapolated from a Gaussian smearing of 0.2 eV. Each energy had a search for lower electronic states. rev-vdW-DF2's also tested for a magnet, and the other methods have spin only where it found one. Wavenumbers are with the slab held still, so by the reduced mass the stretch of a bond to one of its atoms is too low, by up to about half where that atom is much the lighter. Reactants and products are each at their lowest found, and apart, from runs that aren't among those timed here. Atoms count as bonded within 1.22 times the sum of their covalent radii plus 0.1 Å, and hollows of different stacking aren't told apart.", "search": "The learned potential PET-MAD began 18 scans and 40 guesses with the bonds half made, and refined the lowest, which it also tried at 24 other places. Another learned potential climbed from 32 copies of the lowest tops. DFT tried 2 of the lowest paths, and a lower one may exist. Moves between sites and conformers are taken to be faster than the step. One calculator jumped between all these structures, which is the likely cause of any warning on its trajectory's energy.", "known_errors": ["Against 15 barriers of small molecules on Ru, Rh, Ir and NiAl, derived from measurements (three are those of functionals that match molecular beams, one of them RPBE), the mean absolute error was 0.41 eV (46% of the mean size) in rev-vdW-DF2, 0.50 (55%) in r²SCAN+rVV10, 0.35 (39%) in optB88-vdW and 0.16 (18%) in RPBE. On average rev-vdW-DF2 put the 7 from the gas 0.56 eV (77%) too low, the 5 splittings on the surface 0.29 eV (31%) too low and the 3 recombinations 0.28 eV (22%) too high. In rev-vdW-DF2, 29 differences between them of over 0.2 eV (0.87 on average) were 58% off, and 86% had the right sign. So rev-vdW-DF2 missed our pass mark (0.2 eV and 25%, with differences under 50% off and 85% right in sign). RPBE met it. Trends between faces are barely tested. No measured case had a halogen, a precursor or a large ligand, or was on Mo or a silicide.", "No measured case had B, Si, P, a bare cluster or a C–C scission, and the error in an energy of formation grows with each atom.", "A random 162 steps were searched again on PET-MAD alone, about three times as hard and from another seed. In rev-vdW-DF2 its top was over 0.1 eV lower (about 14% of a typical barrier) in 24, and that much higher in 11. Only 10 of the lower ones were converged saddles that lead to the products, and those were at most 0.5 eV lower.", "As a test of the program alone, VASP made r²SCAN+rVV10 single points on the same structures for 1099 steps of smaller fragments without spin. Its barriers differed from our DFT code's by a mean 0.004 eV (0.6% of their mean size), and by at most 0.03."], "outcome": "The top is a saddle that was converged on DFT's forces, with a negative curvature along its mode. DFT relaxations from its two sides gave the structures before and after it. Those could stop at 0.05 eV/Å, so either may be a shelf and no true minimum.", "top_above_the_reactants_eV": {"rev-vdW-DF2": 0.37, "r²SCAN+rVV10": 0.4, "optB88-vdW": 0.42, "RPBE": 0.29, "range": "0.13 eV, 35% of their mean size (0.05 eV without RPBE)"}, "reaction_energy_eV": {"rev-vdW-DF2": -0.11, "r²SCAN+rVV10": -0.36, "optB88-vdW": -0.05, "RPBE": -0.27, "range": "0.31 eV, 157% of their mean size (0.31 eV without RPBE)", "signs": "agree"}, "rates": {"about": "By transition-state theory, at kT/h over the highest in free energy of the top and the two sides, with no tunnelling, diffusion or count of equivalent paths. Where two fragments meet, a constant is per site, and is to be multiplied by both coverages. The adsorbate's atoms vibrate harmonically on a rigid slab, with imaginary modes and those under 50 cm⁻¹ raised to that, which understates the entropy of what is loosely bound.", "°C": [200, 300, 400], "forward": {"rev-vdW-DF2_zero_point_change_to_the_top_eV": -0.02, "rev-vdW-DF2_prefactor_over_the_top_at_300_°C_per_s": "8.4e+12", "log10_rate_constant_per_s": {"rev-vdW-DF2": [9.3, 9.9, 10.4], "r²SCAN+rVV10": [8.9, 9.7, 10.2], "optB88-vdW": [8.7, 9.5, 10.0], "RPBE": [10.1, 10.6, 11.0], "range": [1.4, 1.1, 1.0], "range_without_RPBE": [0.6, 0.4, 0.4]}}, "backward": {"rev-vdW-DF2_zero_point_change_to_the_top_eV": -0.02, "rev-vdW-DF2_prefactor_over_the_top_at_300_°C_per_s": "4.5e+12", "log10_rate_constant_per_s": {"rev-vdW-DF2": [7.7, 8.6, 9.2], "r²SCAN+rVV10": [4.7, 6.1, 7.1], "optB88-vdW": [7.8, 8.7, 9.3], "RPBE": [6.8, 7.9, 8.6], "range": [3.1, 2.6, 2.2], "range_without_RPBE": [3.1, 2.6, 2.2]}}}, "in_rev-vdW-DF2": {"apart": {"P2*": "P to 2 Rh and 1 Si (×2)", "P*": "P to 2 Rh and 2 Si"}, "along_the_path": {"before": {"eV_against_the_top_on_the_structures_mesh": -0.02, "parting_P1–P2_Å": 2.4, "bonded": "P to 3 Rh and 1 Si; P to 2 Rh and 2 Si"}, "top": {"eV_against_the_top_on_the_structures_mesh": 0.0, "parting_P1–P2_Å": 2.71, "bonded": "P to 3 Rh and 2 Si; P to 2 Rh and 2 Si"}, "after": {"eV_against_the_top_on_the_structures_mesh": -0.08, "parting_P1–P2_Å": 3.48, "bonded": "P to 4 Rh and 2 Si; P to 2 Rh and 2 Si"}}, "at_the_top": {"bonds_to_the_slab_Å": {"P1–Rh(s)": [2.39, 2.5, 2.6], "P1–Si(s)": [2.52, 2.77], "P2–Si(s)": [2.3, 2.33], "P2–Rh(s)": [2.48, 2.73]}, "own_bonds_Å": {"P1–P2": 2.71}, "bader_charge_e": -0.68, "bader_charges_e": {"P1": -0.11, "P2": -0.58}, "work_function_eV": {"clean": 4.84, "with_it": 4.84}, "d_band_centre_of_the_bonded_atoms_when_clean_eV": -2.06, "largest_move_of_a_slab_atom_Å": 0.22, "wavenumbers_cm-1": "32i 137 164 240 284 295", "structure_Å": "P1 0.00 0.00 0.91; P2 1.19 -2.37 1.49; Si(s) -0.16 0.62 -1.53; Rh(s) 0.45 -1.64 -0.77; Rh(s) -2.12 -0.58 -0.48; Rh(s) 1.96 0.88 -0.36; Si(s) -1.97 1.74 0.03; Rh(s) 2.45 -3.60 -0.60; Si(s) 2.82 -1.33 0.19; Si(s) 0.19 -3.98 0.18"}}, "run_times": ["a search for a fragment's poses with the learned potential PET-MAD (98 atoms): 132 s on 16 vCPUs (AMD EPYC).", "a search for a step's saddles with the learned potential PET-MAD (98 atoms): 245 s on 16 vCPUs (AMD EPYC).", "rev-vdW-DF2 search for a saddle and its ends in our DFT code, with the learned potential PET-MAD choosing the steps (98 atoms): 593 s on 16 vCPUs (Intel Xeon).", "rev-vdW-DF2 relaxation of a slab in our DFT code (96 atoms): 34 s on 16 vCPUs (AMD EPYC).", "rev-vdW-DF2 single point on a slab in our DFT code, with a search for lower electronic states, 3 runs (96 to 98 atoms): 20 to 274 s each on 16 vCPUs (AMD EPYC).", "r²SCAN+rVV10 single point on a slab in our DFT code, with a search for lower electronic states, 2 runs (96 to 98 atoms): 98 to 244 s each on 16 vCPUs (AMD EPYC, Intel Xeon).", "optB88-vdW single point on a slab in our DFT code, with a search for lower electronic states, 2 runs (96 to 98 atoms): 31 to 34 s each on 16 vCPUs (AMD EPYC).", "RPBE single point on a slab in our DFT code, with a search for lower electronic states, 2 runs (96 to 98 atoms): 19 s each on 16 vCPUs (AMD EPYC).", "searches for saddles and their ends with a learned potential, and not DFT (98 atoms): 16 s on one shared H100.", "rev-vdW-DF2 force constants of an adsorbate by finite differences in our DFT code (98 atoms): 205 s on 16 vCPUs (AMD EPYC)."]}